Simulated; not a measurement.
{"formula": "Sb2Se3", "space_group": "Pnma", "property": "point defect", "of": {"defect": "Sb vacancy", "site_is_one_of": [["Sb", "4c", 0.0339, 0.25, 0.2383], ["Sb", "4c", 0.2453, 0.25, 0.442]]}, "method": {"name": "r²SCAN+rVV10 supercell at one k-point, searched from several starting structures in PBEsol, corrected for its size, and set against HSE06's band edges", "program": "VASP 6.6.1, with our DFT code for the band edges and the permittivity, and pydefect 0.10.1 for the correction"}, "notes": ["Charges from +3 to −3 were calculated, in a supercell of 60 atoms whose images lie 11.5 Å apart. There, at one mean-value k-point, away from Γ, VASP relaxed 37 defect structures with PBEsol, and then, with r²SCAN+rVV10, the best at each charge that the defect held. A relaxation stops, often at its first step in the second functional, once it is predicted to gain under 4 meV more in the first or 8 meV in the second, and that gain is counted. One that runs out of steps may have up to 50 meV left. The size correction (after Kumagai and Oba) uses a static permittivity of 11.5 to 16.3 by axis.", "Only the nearest neighbours are listed, so longer bonds may be left out.", "The remaining notes are on the crystal's structure and ground state.", "A crystal with this formula and space group has been made, but this one began from another, predicted structure, and needn't have the same arrangement of atoms.", "Without spin–orbit coupling, a narrow gap in r²SCAN+rVV10 of a compound of Sb, Te, Hg or Tl can be too wide as well as too narrow."], "caution": "Some of these results are doubtful; see the notes after them.", "structure": {"cell": {"a": 12.557, "b": 3.818, "c": 12.446}, "sites": [["Sb", "4c", 0.0339, 0.25, 0.2383], ["Sb", "4c", 0.2453, 0.25, 0.442], ["Se", "4c", 0.1109, 0.25, 0.961], ["Se", "4c", 0.2403, 0.25, 0.2336], ["Se", "4c", 0.485, 0.25, 0.8837]], "relaxed_in": "r²SCAN+rVV10", "starting_structure": "a calculated one from the Alexandria database"}, "values": {"stable_charges": null, "transition_levels": null, "formation_energy_with_fermi_level_at_valence_band_top_eV": null, "formation_energy_with_fermi_level_in_mid_gap_eV": null}, "ground_state": {"method": "r²SCAN+rVV10", "program": "our DFT code", "energy_above_hull_meV_per_atom": 67, "magnetic_order": "none"}, "notes_on_the_results": {"notes": ["The perfect crystal gains by a distortion that a defect or a carrier set off in another calculation, so it is probably unstable at 0 K, and these numbers are for the undistorted form.", "The band edges are HSE06's, by our DFT code, 0.9 eV apart. Aligned by the mean electrostatic potential, HSE06's valence-band top lies 0.15 eV below r²SCAN+rVV10's, and its conduction-band bottom 0.17 eV above r²SCAN+rVV10's, whose gap is 0.56 eV with the supercell's settings. These values leave out spin–orbit coupling, which narrows the ground state's gap by 0.07 eV. Unless it is said below, a deep level stays put while those edges move, so its depth changes by that edge's shift.", "The defect's levels aren't settled, since at a charge of +3 the whole cell rearranged. Started from the same rearrangement, the perfect supercell gains nothing that matters in PBEsol, so the rearrangement is the defect's own, and reaches too far for this cell.", "The study goes on without counting those runs of the defect, so none of the numbers below is settled. That leaves no calculated state at a charge of +3, though one there may be stable. It may lie far lower, so any formation energy below may be far too high, and any charge beyond those that were calculated is a guess. As the Fermi level rises through the gap, the defect's charge goes from +1 to −1, then −2, then −3. (+1/−1) lies 0.41 eV above the valence-band top and 0.47 eV below the conduction-band bottom. It takes more than one electron at once, but there the charge 0 lies 0.07 eV higher, so near that a negative U isn't shown. (−1/−2) lies 0.83 eV above the valence-band top and 0.05 eV below the conduction-band bottom. (−2/−3) lies 0.87 eV above the valence-band top and 0.01 eV below the conduction-band bottom: its hole traps itself on a single Se (one with 2 Sb neighbours). That comes from the closed shell's own orbital, counted from the band edge, which avoids the self-interaction that spreads such a carrier. This level moves with that edge, so HSE06's shift is no part of its depth.", "At a charge of −3, its 3 nearest Se (at first 2.59 to 2.64 Å away) move by 0.2 to 0.4 Å outwards. At a charge of −1, one Se atom nearby moves 1.1 Å, and then has 1 Se at 2.38 Å and 1 Sb at 2.68 Å, while one other Se atom moves 0.6 Å. At a charge of +1, one Se atom nearby moves 1.9 Å towards the site, and then has 2 Se at 2.39 Å. At a charge of −2 the defect has the trapped hole. 56% of its orbital is on one Se, with 27% in all on two more Se nearby. The first Se's 2 bonds to Sb, of 2.50 to 2.91 Å, lengthen by between 0.05 and 0.40 Å. The Se moves 0.27 Å relative to those neighbours. Another bond of 2.85 Å, between one Sb and one Se, shortens by 0.20 Å.", "Formation energy, not settled: 1.34 eV with the Fermi level in mid-gap (0.95 eV at the valence-band top and 0.83 eV at the conduction-band bottom), under the conditions of growth that favour the defect most, with a chemical potential, counted from the element at 0 K, of −0.20 eV for Sb, in equilibrium with solid SbSe₂ (structure by analogy) and solid Sb₈Se₉ (structure by analogy). These energies put the crystal 17 meV per atom above its competing phases of other formulas, which is within the functional's error, so it is taken as level with them, which narrows the chemical potentials' range or fixes them.", "At a charge of 0 the defect can capture a hole from the valence-band top, which frees 0.48 eV. Its luminescence isn't settled, since its levels aren't, so these numbers are only for information. The atoms then move, by 9.9 amu^½ Å in mass-weighted distance, and give 0.61 eV to phonons, which is more than that, so it gives off no light. By the forces that set off that motion, the phonons' mean energy is 6 meV, and so the Huang–Rhys factor is 106. The two states' parabolas cross 0.01 eV up, which is the classical barrier to capture without light. Any error in HSE06's gap passes into these energies. This capture is at the level (+1/0), 0.48 eV above the valence-band top and 0.41 eV below the conduction-band bottom. That isn't among the levels above, since the state at a charge of 0 misses being stable by 0.07 eV where it comes nearest. In that state, with one unpaired electron and 79% of the atoms' spin on two Se, one Se atom nearby moves 1.5 Å towards the site, and then has 1 Se at 2.36 Å and 1 Sb at 2.71 Å.", "At a charge of +3 at least one starting structure didn't settle, or rearranged the whole cell, and is left out. It didn't settle on every site, so a lower one may have been missed. At a charge of −1 or above, the vacancy's holes can bond the anions around it in many ways. So further starting structures brought those anions together, or moved one towards the empty site. The most promising new structures, if any, were also relaxed in r²SCAN+rVV10, and count where it finds them clearly lower. A still lower one isn't ruled out. That near the conduction-band bottom, and at so high a charge, (−1/−2) may not lie in the gap at all, given the error of the correction for the cell's size.", "The remaining notes are on the crystal's structure and ground state.", "The crystal lies 67 meV per atom above another structure of this formula, a measured one (COD 1537807) in space group Pnma too but with its atoms arranged differently."], "on_the_method": {"known_error": "This sort of defect wasn't checked systematically, but donors' levels deeper than 0.1 eV were 0.4 eV from measured ones on average, and anion vacancies' 0.6 eV; formation energies were 0.5 eV off for Schottky and Frenkel pairs, nearly all in halides, and a like calculation of neutral oxygen vacancies was 0.8 eV off."}}, "run_times": {"this_property": ["Our DFT code, r²SCAN single point (20 atoms, 20 k-points): 20 s on 4 vCPUs (AMD EPYC).", "Our DFT code, r²SCAN single point (20 atoms, 90 k-points): 13 s on 16 vCPUs (AMD EPYC).", "Our DFT code, r²SCAN single point with band energies (20 atoms, 40 k-points, bands at 74 k-points): 32 s on 16 vCPUs (AMD EPYC).", "Our DFT code, r²SCAN single point with band energies, 2 runs (20 atoms, bands at 4 k-points): 17 s (32 k-points) and 30 s (40 k-points) on 4 vCPUs (AMD EPYC).", "Our DFT code, HSE06 single point with band energies (20 atoms, 32 k-points, bands at 1 k-point): 3.0 min on 32 vCPUs (AMD EPYC).", "Our DFT code, r²SCAN DFPT Γ-point phonons, permittivity and Born charges with their ground state (20 atoms, 90 k-points, further k-points of its own for the field's response): 4.6 min on 16 vCPUs (Intel Xeon).", "pydefect, finite-size charge corrections, 49 runs: 1 to 4 s each on 4 vCPUs, summing to 2.0 min.", "Its runs, timed or not, include those on the perfect crystal, and any on an element, but not those behind its hull of competing phases."]}}